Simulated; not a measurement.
{"series": "Zn adatoms at steps of Rh", "what_changes": "the step", "about": "These values are gathered from the members' own records, and the series may have further members that aren't given here. A pair of members is compared in the methods that have both. The methods disagree on it if two put it in opposite orders, each by more than any stated margin, and it's otherwise too close to tell if one is within that margin. Signs are counted likewise. A percentage is null where the mean size is within the margin. Agreement between methods doesn't show that they're right.", "quantities": [{"quantity": "barrier for hopping along the step's foot, in eV", "methods_and_checks": ["Plane-wave PAW in the DFT code. Sites and paths were searched on a learned potential that was corrected to each member's first method, and were converged in every semilocal one, while any hybrid's values are single points. The steps lie only four to six rows apart, and wider terraces weren't tried. That, the slab's thinness and its k-mesh can each move a small value by a large part of itself. A barrier for hopping is the highest saddle on the lowest route that was found from the adatom's lowest site to a copy of it, less that site's energy. Against 5 measured barriers along steps, r²SCAN+rVV10's median error is 35% (0.27 eV), and against 10 measured Ehrlich–Schwoebel barriers it is 0.15 eV (120% of their mean size), with 0.68 eV the worst. PBEsol's are 39% and 136%, and RPBE's 30% and 98%. Always guessing the median measured value would err by 18% and 0.05 eV (44%), so both miss our marks. It was noticed afterwards that one measured descent probably counts from a trap at the step's brink. Counted so, r²SCAN+rVV10's median error falls to 0.10 eV (85%), which still misses. Real steps have kinks, at which descent can be easier."], "members": [{"member": "a B step (with a triangular microfacet) of Rh(111)", "note": "Its own record lists a doubt.", "PBEsol": 0.365, "r²SCAN+rVV10": 0.337, "RPBE": 0.282}, {"member": "a close-packed step of Rh(100)", "note": "Its own record lists a doubt.", "PBEsol": 0.497, "r²SCAN+rVV10": 0.512, "RPBE": 0.404}, {"member": "an A step (with a square microfacet) of Rh(111)", "note": "Its own record lists a doubt.", "PBEsol": 0.477, "r²SCAN+rVV10": 0.475, "RPBE": 0.398}], "agreement": {"margin": 0.02, "all methods": {"on_each_member's_sign": {"agree": 3, "disagree": 0}, "on_each_pair's_order": {"agree": 2, "disagree": 0, "too_close_to_tell": 1}}, "r²SCAN+rVV10 against PBEsol": {"on_each_member's_sign": {"agree": 3, "disagree": 0}, "on_each_pair's_order": {"agree": 2, "disagree": 0, "too_close_to_tell": 1}, "mean_difference": -0.005, "mean_absolute_difference_as_percent_of_the_mean_size": 3.4, "mean_absolute_difference_in_changes_between_members_as_percent_of_their_mean_size": 32.6}, "RPBE against PBEsol": {"on_each_member's_sign": {"agree": 3, "disagree": 0}, "on_each_pair's_order": {"agree": 2, "disagree": 0, "too_close_to_tell": 1}, "mean_difference": -0.085, "mean_absolute_difference_as_percent_of_the_mean_size": 19.0, "mean_absolute_difference_in_changes_between_members_as_percent_of_their_mean_size": 10.6}}}, {"quantity": "Ehrlich–Schwoebel barrier, by a hop, in eV", "methods_and_checks": ["Plane-wave PAW in the DFT code. Sites and paths were searched on a learned potential that was corrected to each member's first method, and were converged in every semilocal one, while any hybrid's values are single points. The steps lie only four to six rows apart, and wider terraces weren't tried. That, the slab's thinness and its k-mesh can each move a small value by a large part of itself. An Ehrlich–Schwoebel barrier is the descent's saddle less that of the terrace's hop. Against 5 measured barriers along steps, r²SCAN+rVV10's median error is 35% (0.27 eV), and against 10 measured Ehrlich–Schwoebel barriers it is 0.15 eV (120% of their mean size), with 0.68 eV the worst. PBEsol's are 39% and 136%, and RPBE's 30% and 98%. Always guessing the median measured value would err by 18% and 0.05 eV (44%), so both miss our marks. It was noticed afterwards that one measured descent probably counts from a trap at the step's brink. Counted so, r²SCAN+rVV10's median error falls to 0.10 eV (85%), which still misses. Real steps have kinks, at which descent can be easier."], "members": [{"member": "a B step (with a triangular microfacet) of Rh(111)", "note": "Its own record lists a doubt.", "PBEsol": 0.325, "r²SCAN+rVV10": 0.352, "RPBE": 0.218}, {"member": "a close-packed step of Rh(100)", "note": "Its own record lists a doubt.", "PBEsol": 0.268, "r²SCAN+rVV10": 0.314, "RPBE": 0.191}, {"member": "an A step (with a square microfacet) of Rh(111)", "note": "Its own record lists a doubt.", "PBEsol": 0.208, "r²SCAN+rVV10": 0.244, "RPBE": 0.119}], "agreement": {"margin": 0.02, "all methods": {"on_each_member's_sign": {"agree": 3, "disagree": 0}, "on_each_pair's_order": {"agree": 3, "disagree": 0}}, "r²SCAN+rVV10 against PBEsol": {"on_each_member's_sign": {"agree": 3, "disagree": 0}, "on_each_pair's_order": {"agree": 3, "disagree": 0}, "mean_difference": 0.0363, "mean_absolute_difference_as_percent_of_the_mean_size": 13.6, "mean_absolute_difference_in_changes_between_members_as_percent_of_their_mean_size": 16.2}, "RPBE against PBEsol": {"on_each_member's_sign": {"agree": 3, "disagree": 0}, "on_each_pair's_order": {"agree": 3, "disagree": 0}, "mean_difference": -0.091, "mean_absolute_difference_as_percent_of_the_mean_size": 34.1, "mean_absolute_difference_in_changes_between_members_as_percent_of_their_mean_size": 25.6}}}, {"quantity": "Ehrlich–Schwoebel barrier, by exchange, in eV", "methods_and_checks": ["Plane-wave PAW in the DFT code. Sites and paths were searched on a learned potential that was corrected to each member's first method, and were converged in every semilocal one, while any hybrid's values are single points. The steps lie only four to six rows apart, and wider terraces weren't tried. That, the slab's thinness and its k-mesh can each move a small value by a large part of itself. An Ehrlich–Schwoebel barrier is the descent's saddle less that of the terrace's hop. Against 5 measured barriers along steps, r²SCAN+rVV10's median error is 35% (0.27 eV), and against 10 measured Ehrlich–Schwoebel barriers it is 0.15 eV (120% of their mean size), with 0.68 eV the worst. PBEsol's are 39% and 136%, and RPBE's 30% and 98%. Always guessing the median measured value would err by 18% and 0.05 eV (44%), so both miss our marks. It was noticed afterwards that one measured descent probably counts from a trap at the step's brink. Counted so, r²SCAN+rVV10's median error falls to 0.10 eV (85%), which still misses. Real steps have kinks, at which descent can be easier."], "members": [{"member": "a B step (with a triangular microfacet) of Rh(111)", "note": "Its own record lists a doubt.", "PBEsol": 0.583, "r²SCAN+rVV10": 0.472, "RPBE": 0.541}, {"member": "a close-packed step of Rh(100)", "note": "Its own record lists a doubt.", "PBEsol": 0.869, "r²SCAN+rVV10": 0.744, "RPBE": 0.772}, {"member": "an A step (with a square microfacet) of Rh(111)", "note": "Its own record lists a doubt.", "PBEsol": 0.725, "r²SCAN+rVV10": 0.661, "RPBE": 0.652}], "agreement": {"margin": 0.02, "all methods": {"on_each_member's_sign": {"agree": 3, "disagree": 0}, "on_each_pair's_order": {"agree": 3, "disagree": 0}}, "r²SCAN+rVV10 against PBEsol": {"on_each_member's_sign": {"agree": 3, "disagree": 0}, "on_each_pair's_order": {"agree": 3, "disagree": 0}, "mean_difference": -0.1, "mean_absolute_difference_as_percent_of_the_mean_size": 13.8, "mean_absolute_difference_in_changes_between_members_as_percent_of_their_mean_size": 21.3}, "RPBE against PBEsol": {"on_each_member's_sign": {"agree": 3, "disagree": 0}, "on_each_pair's_order": {"agree": 3, "disagree": 0}, "mean_difference": -0.0707, "mean_absolute_difference_as_percent_of_the_mean_size": 9.7, "mean_absolute_difference_in_changes_between_members_as_percent_of_their_mean_size": 19.2}}}, {"quantity": "energy at the step's foot, from the terrace, in eV", "methods_and_checks": ["Plane-wave PAW in the DFT code. Sites and paths were searched on a learned potential that was corrected to each member's first method, and were converged in every semilocal one, while any hybrid's values are single points. The steps lie only four to six rows apart, and wider terraces weren't tried. That, the slab's thinness and its k-mesh can each move a small value by a large part of itself. It is negative where the step's foot binds the adatom more strongly than the terrace does. It wasn't checked against measurements."], "members": [{"member": "a B step (with a triangular microfacet) of Rh(111)", "note": "Its own record lists a doubt.", "PBEsol": -0.715, "r²SCAN+rVV10": -0.713, "RPBE": -0.533}, {"member": "a close-packed step of Rh(100)", "note": "Its own record lists a doubt.", "PBEsol": -0.329, "r²SCAN+rVV10": -0.328, "RPBE": -0.249}, {"member": "an A step (with a square microfacet) of Rh(111)", "note": "Its own record lists a doubt.", "PBEsol": -0.909, "r²SCAN+rVV10": -0.935, "RPBE": -0.718}], "agreement": {"margin": 0.02, "all methods": {"on_each_member's_sign": {"agree": 3, "disagree": 0}, "on_each_pair's_order": {"agree": 3, "disagree": 0}}, "r²SCAN+rVV10 against PBEsol": {"on_each_member's_sign": {"agree": 3, "disagree": 0}, "on_each_pair's_order": {"agree": 3, "disagree": 0}, "mean_difference": -0.00767, "mean_absolute_difference_as_percent_of_the_mean_size": 1.5, "mean_absolute_difference_in_changes_between_members_as_percent_of_their_mean_size": 4.8}, "RPBE against PBEsol": {"on_each_member's_sign": {"agree": 3, "disagree": 0}, "on_each_pair's_order": {"agree": 3, "disagree": 0}, "mean_difference": 0.151, "mean_absolute_difference_as_percent_of_the_mean_size": 23.2, "mean_absolute_difference_in_changes_between_members_as_percent_of_their_mean_size": 19.1}}}, {"quantity": "adsorption energy at the step's foot, in eV", "methods_and_checks": ["Plane-wave PAW in the DFT code. Sites and paths were searched on a learned potential that was corrected to each member's first method, and were converged in every semilocal one, while any hybrid's values are single points. The steps lie only four to six rows apart, and wider terraces weren't tried. That, the slab's thinness and its k-mesh can each move a small value by a large part of itself. An adsorption energy is from the clean slab and the free atom, and is negative where the atom binds. Against 26 measured adsorption energies of metal atoms, nearly all on metals, r²SCAN+rVV10's median error is 26% (0.53 eV; always guessing the measured median gives 15%), and it binds too strongly in 21. That misses our mark of 10%."], "members": [{"member": "a B step (with a triangular microfacet) of Rh(111)", "note": "Its own record lists a doubt.", "PBEsol": -2.707, "r²SCAN+rVV10": -2.808, "RPBE": -1.759}, {"member": "a close-packed step of Rh(100)", "note": "Its own record lists a doubt.", "PBEsol": -2.924, "r²SCAN+rVV10": -3.056, "RPBE": -1.976}, {"member": "an A step (with a square microfacet) of Rh(111)", "note": "Its own record lists a doubt.", "PBEsol": -2.916, "r²SCAN+rVV10": -3.045, "RPBE": -1.962}], "agreement": {"margin": 0.02, "all methods": {"on_each_member's_sign": {"agree": 3, "disagree": 0}, "on_each_pair's_order": {"agree": 2, "disagree": 0, "too_close_to_tell": 1}}, "r²SCAN+rVV10 against PBEsol": {"on_each_member's_sign": {"agree": 3, "disagree": 0}, "on_each_pair's_order": {"agree": 2, "disagree": 0, "too_close_to_tell": 1}, "mean_difference": -0.121, "mean_absolute_difference_as_percent_of_the_mean_size": 4.2, "mean_absolute_difference_in_changes_between_members_as_percent_of_their_mean_size": 14.3}, "RPBE against PBEsol": {"on_each_member's_sign": {"agree": 3, "disagree": 0}, "on_each_pair's_order": {"agree": 2, "disagree": 0, "too_close_to_tell": 1}, "mean_difference": 0.95, "mean_absolute_difference_as_percent_of_the_mean_size": 33.3, "mean_absolute_difference_in_changes_between_members_as_percent_of_their_mean_size": 2.8}}}]}